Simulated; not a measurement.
{"stack_from_the_bottom_up": "Ru(0001) | Pd3Si-terminated Pd2Si(0001)", "subject": "The electrical resistance and the adhesion of a clean, sharp join of two conductors, as at the floor of a via in a chip's wiring.", "series": ["Sharp joins with Ru(0001) (what changes is the other conductor, and with it the match of the lattices)", "Sharp joins with Pd3Si-terminated Pd2Si(0001) (what changes is the other conductor, and with it the match of the lattices)"], "method": {"structure": "Plane-wave PAW r²SCAN in our DFT code, at 0 K, with a smooth cutoff centred on 450 eV and no spin–orbit coupling. The slab has 176 atoms and 105 Å², with vacuum beyond it and a dipole correction. Its crystals share one plane lattice, at which each bulk was relaxed along the normal. Each lead's outer planes keep that bulk's spacing, and the upper ones move as one block. The rest was relaxed with 8 k-points in the plane and 0.2 eV of Gaussian smearing, without spin.", "search": "The learned potentials PET-MAD-XS and PET-MAD proposed forms, in 585 relaxations and short anneals. Those varied each crystal's translation and twin, and the number of each lead's atoms at its face (by whole formula units), which come from or go to its bulk. 2 of 2 independent searches ended within 0.01 J/m² of PET-MAD's lowest. r²SCAN relaxed 7 forms, and the lowest that kept both leads' crystals whole is given. The faces, their terminations and orientation, and the repeat were chosen, and not searched. The interfaces were kept sharp, so mixing and reaction weren't tried.", "resistance": "Landauer transmission at zero bias between two semi-infinite perfect crystals, from plane-wave PAW DFT in our DFT code, in r²SCAN, PBEsol and LAK (the meta-GGA of Lebeda, Aschebrock and Kümmel), all on one structure. The junction's potential comes from a slab of 325 atoms, with about 15 Å or more of each crystal, k-points that span 38 Å or more, a Gaussian smearing of 0.1 eV and no search for lower electronic states. Each crystal's potential comes from a bulk run of its own. The plane waves fade out smoothly around 450 eV in r²SCAN, 360 eV in PBEsol and 570 eV in LAK. The conductance per area, G, is averaged over the electrons' energies at 300 K, with the atoms at rest, and is summed over 52 inequivalent k-points in r²SCAN, on a fixed mesh of 10×10. With G₁ and G₂ the perfect crystals' ballistic conductances, the specific resistance is 1/G − (1/G₁ + 1/G₂)/2, a formula that takes the arriving electrons' directions to be randomised. 1 fΩ m² is 10⁻¹⁵ Ω m².", "adhesion": "The work of adhesion parts two materials. A bare lead is left with a perfect, pure face, for which any atoms come from or go to its bulk. Each half keeps the stack's plane lattice, and was shaken and relaxed by r²SCAN, with no search for reconstructions. The energies are single points with 16 k-points and 0.15 eV of smearing, extrapolated to none, each with a search for lower electronic states, which tries other magnetic orders in r²SCAN only. PBEsol and RPBE use r²SCAN's structures, scaled evenly to their own mean volume of the two leads."}, "checks_and_errors": {"resistance": "This method missed its lab check. On sharp joins of 27 pairs of elemental metals, the main method differed from the resistances measured in cold, mostly sputtered multilayers by a factor of 1.8 on average, with 16 too high, and several off by over threefold. A magnet counted by a quarter of the sum of its two spins' resistances. Without the 4 pairs that mix most in those samples the mean factor was 1.6. Where two pairs' measurements differ by over 75%, it ordered them rightly 83% of the time. Through a layer of h-BN it was many orders of magnitude under the one measurement, whose transferred sheet may not have been in clean contact. We found no usable measurement for a conducting liner, a residue or a compound's join. As a second code, SIESTA with TBtrans repeated 88 of our smaller junctions in PBEsol, on the same structures and by the same formula. Of those, 53 had a liner or residue, and 81 were drawn at random. It gave no result on 2 more. It hadn't finished 2 more. Our DFT code's whole resistance differed from SIESTA's by a median 1.9%, and by at most 17%.", "adhesion": "Works of adhesion missed our lab check, on 12 similar pairs, nearly all with Cu. Clean cells at 0 K differed from the measurements, most of which were made hot, by 99% of their size on average (10 too high).", "our_tests_of_these_stacks": "In 12 stacks, longer leads with refined k-points moved the resistance by under 4%, but by 9% through graphene. In eight, denser k-points moved the work by under 1%. Relaxing 4 Å more of each lead moved the work by up to 3%, and the resistance by up to 4% in six joins and by 5, 9 and 21% through three crystalline films. In 12 joins drawn at random, a search of twice the effort from another seed found a form over 0.01 J/m² lower once, by 0.02 J/m². Another orientation can change both values far more. ", "limits": "A real join is often rough, mixed or contaminated. A small repeat has no widely spaced misfit dislocations, and fixes the crystals' orientation and strain."}, "layers_in_r²SCAN": {"lower Ru": {"crystal": "hcp", "surface_cells": 16, "principal_strains_in_the_plane_percent": [1.8, 1.8], "strain_along_the_normal_percent": -1.0}, "upper Pd2Si": {"crystal": "Fe2P type", "surface_cells": 3, "principal_strains_in_the_plane_percent": [-1.7, -1.7], "strain_along_the_normal_percent": 2.9, "least_angle_between_its_closest_rows_and_those_of_the_crystal_below_deg": 21}, "atoms_added_to_the_lower_and_the_upper_lead's_perfect_face": [0, 3]}, "resistance": {"by_method": {"r²SCAN": {"specific_resistance_fOhm_m2": 2.42, "conductance_per_fOhm_m2": 0.2664, "perfect_crystal's_ballistic_conductance_per_fOhm_m2": {"lower Ru": 1.66, "upper Pd2Si": 0.484}, "percent_of_channels_reflected": {"lower Ru": 84.0, "upper Pd2Si": 45.0}, "percent_that_must_reflect_for_want_of_a_channel_at_the_same_wavevector_of_this_cell": {"lower Ru": 71.0, "upper Pd2Si": 0.0}, "change_in_the_resistance_on_every_other_k_point_percent": 2.1}, "PBEsol": {"specific_resistance_fOhm_m2": 2.49, "conductance_per_fOhm_m2": 0.2607, "perfect_crystal's_ballistic_conductance_per_fOhm_m2": {"lower Ru": 1.65, "upper Pd2Si": 0.478}, "percent_of_channels_reflected": {"lower Ru": 84.2, "upper Pd2Si": 45.5}, "percent_that_must_reflect_for_want_of_a_channel_at_the_same_wavevector_of_this_cell": {"lower Ru": 71.0, "upper Pd2Si": 0.0}, "change_in_the_resistance_on_every_other_k_point_percent": 1.8}, "LAK": {"specific_resistance_fOhm_m2": 2.36, "conductance_per_fOhm_m2": 0.2712, "perfect_crystal's_ballistic_conductance_per_fOhm_m2": {"lower Ru": 1.66, "upper Pd2Si": 0.488}, "percent_of_channels_reflected": {"lower Ru": 83.7, "upper Pd2Si": 44.5}, "percent_that_must_reflect_for_want_of_a_channel_at_the_same_wavevector_of_this_cell": {"lower Ru": 71.0, "upper Pd2Si": 1.0}, "change_in_the_resistance_on_every_other_k_point_percent": 2.5}}, "range_across_methods_as_percent_of_their_mean": 5.1, "what_it_adds_to_a_via_of_10_by_10_nm_in_r²SCAN_ohm": 24.2, "specific_resistance_if_the_join_scattered_every_electron_at_random_from_r²SCAN's_leads_fOhm_m2": 1.33}, "adhesion": {"lower Ru | upper Pd2Si": {"work_of_adhesion_J_m2": {"r²SCAN": 3.26, "PBEsol": 3.58, "RPBE": 2.58}, "work_functions_of_the_parted_faces_in_r²SCAN_eV": {"lower half": 4.88, "upper half": 4.62}}}, "other_low_forms": [{"r²SCAN_energy_over_the_given_form_J_m2": 0.034, "r²SCAN_specific_resistance_fOhm_m2": 2.44, "doubts": ["Some of these results are doubtful; see the notes after them."], "notes_on_the_results": {"doubts": ["In r²SCAN: a crystal's potential in the slab strays from its bulk's by over 0.15 eV somewhere, so the slab may be too short."]}}], "with_copper_for_comparison": {"Cu(111) | Ru(0001)": {"specific_resistance_fOhm_m2": {"r²SCAN": 1.05, "PBEsol": 1.06, "LAK": 1.04}, "work_of_adhesion_J_m2": {"r²SCAN": 3.33, "PBEsol": 3.56, "RPBE": 2.57}}, "Cu(111) | Pd3Si-terminated Pd2Si(0001)": {"specific_resistance_fOhm_m2": {"r²SCAN": 2.01, "PBEsol": 2.02, "LAK": 2.01}, "work_of_adhesion_J_m2": {"r²SCAN": 2.41, "PBEsol": 2.61, "RPBE": 1.68}}}, "bonds_and_charges_in_r²SCAN": {"lower Ru | upper Pd2Si": {"spacing_of_the_two_first_layers_A": 2.2, "their_ranges_of_heights_A": [0.24, 0.67], "pairs_of_the_two_materials": {"Ru-Si": {"shortest_A": 2.33, "within_3.07_A": {"per_nm2": 11.4, "mean_A": 2.47}}, "Ru-Pd": {"shortest_A": 2.64, "within_3.41_A": {"per_nm2": 33.3, "mean_A": 2.87}}}, "atoms_at_the_interface": {"lower Ru": {"Ru": {"atoms": 16, "mean_bader_charge_e": -0.05}}, "upper Pd2Si": {"Si": {"atoms": 4, "mean_bader_charge_e": 0.74}, "Pd": {"atoms": 11, "mean_bader_charge_e": -0.3}}}}, "the leads' deeper relaxed planes": {"lower Ru": {"Ru": {"atoms": 32, "mean_bader_charge_e": 0.01}}, "upper Pd2Si": {"Si": {"atoms": 15, "mean_bader_charge_e": 0.88}, "Pd": {"atoms": 27, "mean_bader_charge_e": -0.46}}}, "net_bader_charge_e_per_nm2": {"lower Ru": -0.4, "upper Pd2Si": 0.4}}, "notes": ["In r²SCAN, PBEsol and LAK: a crystal's potential in the slab strays from its bulk's by over 0.15 eV somewhere, so the slab may be too short."], "structure": {"about": "The relaxed slab. Its first 32 atoms and its next 39 are perfect crystal, which the lower and the upper lead continue.", "cell_A": [[11.013, 0.0, 0.0], [-5.5065, 9.5376, 0.0], [0.0, 0.0, 36.0]], "atoms_A": [["Ru", 0.0, 0.0, 8.61], ["Ru", -1.377, 2.384, 8.61], ["Ru", -2.753, 4.769, 8.61], ["Ru", -4.13, 7.153, 8.61], ["Ru", 2.753, 0.0, 8.61], ["Ru", 1.377, 2.384, 8.61], ["Ru", 0.0, 4.769, 8.61], ["Ru", -1.377, 7.153, 8.61], ["Ru", 5.507, 0.0, 8.61], ["Ru", 4.13, 2.384, 8.61], ["Ru", 2.753, 4.769, 8.61], ["Ru", 1.377, 7.153, 8.61], ["Ru", 8.26, 0.0, 8.61], ["Ru", 6.883, 2.384, 8.61], ["Ru", 5.507, 4.769, 8.61], ["Ru", 4.13, 7.153, 8.61], ["Ru", -4.13, 8.743, 6.5], ["Ru", 0.0, 1.59, 6.5], ["Ru", -1.377, 3.974, 6.5], ["Ru", -2.753, 6.358, 6.5], ["Ru", -1.377, 8.743, 6.5], ["Ru", 2.753, 1.59, 6.5], ["Ru", 1.377, 3.974, 6.5], ["Ru", 0.0, 6.358, 6.5], ["Ru", 1.377, 8.743, 6.5], ["Ru", 5.507, 1.59, 6.5], ["Ru", 4.13, 3.974, 6.5], ["Ru", 2.753, 6.358, 6.5], ["Ru", 4.13, 8.743, 6.5], ["Ru", 8.26, 1.59, 6.5], ["Ru", 6.883, 3.974, 6.5], ["Ru", 5.507, 6.358, 6.5], ["Si", -2.706, 8.557, 24.618], ["Si", 8.307, 2.199, 24.618], ["Si", 2.801, 5.378, 24.618], ["Pd", 2.801, 1.533, 24.618], ["Pd", -2.706, 4.712, 24.618], ["Pd", 2.801, 7.891, 24.618], ["Pd", 6.131, 0.943, 24.618], ["Pd", 0.625, 4.122, 24.618], ["Pd", 6.131, 7.301, 24.618], ["Pd", -0.529, 0.943, 24.618], ["Pd", 4.977, 4.122, 24.618], ["Pd", -0.529, 7.301, 24.618], ["Si", 4.636, 2.199, 26.42], ["Si", -0.87, 5.378, 26.42], ["Si", 4.636, 8.557, 26.42], ["Si", 0.965, 2.199, 26.42], ["Si", 6.472, 5.378, 26.42], ["Si", 0.965, 8.557, 26.42], ["Pd", 2.801, 3.707, 26.42], ["Pd", -2.706, 6.886, 26.42], ["Pd", 8.307, 0.528, 26.42], ["Pd", -1.258, 9.393, 26.42], ["Pd", -1.258, 3.035, 26.42], ["Pd", 4.248, 6.214, 26.42], ["Pd", -4.153, 9.393, 26.42], ["Pd", 6.86, 3.035, 26.42], ["Pd", 1.354, 6.214, 26.42], ["Si", -2.706, 8.557, 28.222], ["Si", 8.307, 2.199, 28.222], ["Si", 2.801, 5.378, 28.222], ["Pd", 2.801, 1.533, 28.222], ["Pd", -2.706, 4.712, 28.222], ["Pd", 2.801, 7.891, 28.222], ["Pd", 6.131, 0.943, 28.222], ["Pd", 0.625, 4.122, 28.222], ["Pd", 6.131, 7.301, 28.222], ["Pd", -0.529, 0.943, 28.222], ["Pd", 4.977, 4.122, 28.222], ["Pd", -0.529, 7.301, 28.222], ["Ru", -4.191, 8.744, 14.991], ["Ru", 0.042, 1.611, 14.874], ["Ru", -1.386, 4.055, 14.869], ["Ru", -2.756, 6.356, 14.944], ["Ru", -1.35, 8.759, 14.92], ["Ru", 2.759, 1.612, 14.951], ["Ru", 1.4, 3.941, 14.895], ["Ru", -0.099, 6.327, 14.836], ["Ru", 1.403, 8.719, 14.887], ["Ru", 5.472, 1.55, 14.887], ["Ru", 4.087, 3.942, 14.901], ["Ru", 2.812, 6.377, 14.849], ["Ru", 4.14, 8.715, 14.875], ["Ru", 8.253, 1.516, 15.078], ["Ru", 6.882, 4.06, 14.884], ["Ru", 5.481, 6.385, 14.906], ["Ru", 0.001, 0.005, 12.836], ["Ru", 9.615, 2.382, 12.872], ["Ru", -2.761, 4.79, 12.826], ["Ru", -4.131, 7.162, 12.879], ["Ru", 2.744, 0.004, 12.874], ["Ru", 1.39, 2.392, 12.826], ["Ru", 0.021, 4.742, 12.812], ["Ru", -1.415, 7.18, 12.826], ["Ru", 0.013, 9.524, 12.83], ["Ru", 4.124, 2.383, 12.838], ["Ru", 2.749, 4.752, 12.835], ["Ru", 1.373, 7.148, 12.825], ["Ru", 8.267, -0.009, 12.854], ["Ru", 6.9, 2.376, 12.881], ["Ru", 5.483, 4.768, 12.847], ["Ru", 4.147, 7.161, 12.82], ["Ru", -4.128, 8.739, 10.733], ["Ru", -0.005, 1.594, 10.725], ["Ru", -1.387, 3.965, 10.716], ["Ru", -2.765, 6.367, 10.714], ["Ru", -1.383, 8.749, 10.719], ["Ru", 2.755, 1.579, 10.725], ["Ru", 1.379, 3.973, 10.703], ["Ru", -0.008, 6.36, 10.72], ["Ru", 1.381, 8.743, 10.714], ["Ru", 5.511, 1.593, 10.731], ["Ru", 4.132, 3.972, 10.717], ["Ru", 2.755, 6.353, 10.719], ["Ru", 4.128, 8.75, 10.715], ["Ru", 8.258, 1.59, 10.736], ["Ru", 6.88, 3.97, 10.721], ["Ru", 5.517, 6.357, 10.722], ["Si", -2.733, 9.493, 16.904], ["Si", -1.295, 2.617, 16.733], ["Si", 1.224, 6.851, 16.685], ["Pd", 1.35, 2.319, 17.305], ["Pd", 8.23, 4.696, 17.339], ["Pd", 3.168, 7.879, 17.281], ["Pd", 6.343, 0.223, 17.25], ["Pd", -0.041, 4.774, 17.183], ["Pd", 6.208, 7.417, 17.354], ["Pd", 10.368, 0.407, 17.191], ["Pd", 5.491, 4.729, 17.132], ["Pd", -1.049, 7.428, 17.232], ["Si", 4.601, 2.219, 19.669], ["Si", -0.974, 5.435, 19.294], ["Si", 4.713, 8.521, 19.169], ["Si", 0.969, 2.244, 19.677], ["Si", 6.479, 5.392, 19.213], ["Si", 0.963, 8.615, 19.377], ["Pd", 2.796, 3.677, 19.377], ["Pd", -2.786, 6.93, 19.241], ["Pd", 8.342, 0.53, 19.142], ["Pd", -1.292, 9.464, 19.112], ["Pd", -1.185, 2.999, 19.115], ["Pd", 4.247, 6.182, 19.157], ["Pd", -4.067, 9.515, 19.056], ["Pd", 6.765, 2.958, 19.098], ["Pd", 1.309, 6.308, 19.117], ["Si", -2.731, 8.571, 20.959], ["Si", 8.321, 2.165, 20.916], ["Si", 2.806, 5.466, 20.962], ["Pd", 2.787, 1.478, 21.119], ["Pd", 8.251, 4.649, 20.93], ["Pd", 2.845, 7.903, 20.976], ["Pd", 6.173, 0.895, 21.014], ["Pd", 0.52, 4.319, 20.99], ["Pd", 6.048, 7.433, 20.97], ["Pd", 10.457, 0.834, 20.975], ["Pd", 5.074, 4.249, 21.018], ["Pd", -0.547, 7.338, 20.969], ["Si", 4.631, 2.207, 22.914], ["Si", -0.884, 5.389, 22.869], ["Si", 4.628, 8.553, 22.873], ["Si", 0.956, 2.198, 22.921], ["Si", 6.475, 5.371, 22.872], ["Si", 0.979, 8.565, 22.884], ["Pd", 2.788, 3.728, 22.764], ["Pd", -2.725, 6.877, 22.762], ["Pd", 8.315, 0.54, 22.812], ["Pd", -1.248, 9.377, 22.822], ["Pd", -1.253, 3.026, 22.769], ["Pd", 4.246, 6.218, 22.825], ["Pd", -4.156, 9.385, 22.841], ["Pd", 6.864, 3.014, 22.798], ["Pd", 1.359, 6.242, 22.813], ["Si", 6.739, 2.559, 16.723], ["Pd", 2.768, 4.902, 17.049], ["Pd", 4.232, 2.214, 17.311]]}, "run_times": ["r²SCAN relaxation of a bulk crystal, in our DFT code (2 atoms): 7 s on 8 vCPUs (AMD EPYC).", "r²SCAN relaxation of a bulk crystal, in our DFT code (9 atoms): 11 s on 16 vCPUs (AMD EPYC).", "r²SCAN relaxation of the bulk crystals on their common plane lattice, in our DFT code (9 atoms): 15 s on 16 vCPUs (AMD EPYC).", "search for the stack's forms with the learned potentials PET-MAD-XS and PET-MAD, 2 runs (176 to 179 atoms): 1,557 to 1,859 s each on 16 vCPUs (AMD EPYC).", "r²SCAN relaxation of the stack, in our DFT code, 7 runs (173 to 179 atoms): 253 to 1,797 s each on 32 vCPUs (AMD EPYC, Intel Xeon).", "r²SCAN single point of a strained bulk crystal, in our DFT code, 2 runs (2 to 9 atoms): 26 to 38 s each on 16 vCPUs (AMD EPYC, Intel Xeon).", "r²SCAN single point, in our DFT code, 2 runs (176 atoms): 151 to 156 s each on one H100.", "r²SCAN relaxation of one of the parted halves, in our DFT code, 2 runs (80 to 93 atoms): 173 to 335 s each on 16 vCPUs (AMD EPYC, Intel Xeon).", "r²SCAN single point, in our DFT code, 2 runs (80 to 93 atoms): 619 to 2,351 s each on 16 vCPUs (AMD EPYC).", "PBEsol relaxation of a bulk crystal, in our DFT code (2 atoms): 10 s on 8 vCPUs (AMD EPYC).", "PBEsol relaxation of a bulk crystal, in our DFT code (9 atoms): 14 s on 16 vCPUs (AMD EPYC).", "PBEsol single point, in our DFT code, 2 runs (80 to 93 atoms): 950 to 1,239 s each on 16 vCPUs (Intel Xeon, Intel Xeon Platinum 8488C).", "RPBE relaxation of a bulk crystal, in our DFT code (2 atoms): 7 s on 8 vCPUs (AMD EPYC).", "RPBE relaxation of a bulk crystal, in our DFT code (9 atoms): 60 s on 16 vCPUs (Intel Xeon).", "RPBE single point, in our DFT code, 2 runs (80 to 93 atoms): 444 to 1,074 s each on 16 vCPUs (AMD EPYC, Intel Xeon).", "PBEsol single point, in our DFT code (176 atoms): 46 s on one H100.", "RPBE single point, in our DFT code (176 atoms): 53 s on one H100.", "PBEsol single point of a strained bulk crystal, in our DFT code (9 atoms): 44 s on 16 vCPUs (Intel Xeon).", "RPBE single point of a strained bulk crystal, in our DFT code (9 atoms): 44 s on 16 vCPUs (Intel Xeon Platinum 8488C).", "r²SCAN transmission in our DFT code, 2 runs (325 atoms): 211 to 217 s each on one H100.", "PBEsol transmission in our DFT code (325 atoms): 176 s on one H100.", "LAK transmission in our DFT code (325 atoms): 292 s on one H100."]}